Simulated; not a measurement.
{"formula": "Sr4Mn3O10", "space_group": "Cmce", "property": "effective masses", "method": {"name": "r²SCAN+U without spin–orbit coupling or phonons, as the bare bands' conductivity masses, averaged over each edge's carriers at 300 K", "program": "The DFT code and BoltzTraP2 26.3.1"}, "notes": ["A carrier's mass is the harmonic mean over directions.", "The distance to the next band is the least at one k-point, among the states within 0.1 eV of the edge.", "The moments are held in their order, which a real crystal may have lost at 300 K. Another order, even of nearly the same energy, can halve or double a heavy mass.", "Values are capped at 50 mₑ. A heavier mass is only rough, and the interpolation's noise can make it far too light.", "These masses can depend strongly on the U, and with the same U two codes differed by a quarter in one of our tests. Real carriers in such a crystal may hop as small polarons, which are left out.", "Coordinates of k are in the reciprocal axes of the conventional cell.", "The remaining notes are on the crystal's structure and ground state.", "In our tests on oxides, the gap in r²SCAN with a U missed measured ones by 0.5 eV on average, and was about as often too wide as too narrow.", "r²SCAN+U can choose the wrong magnetic order, or give one to a crystal that really has none."], "caution": "Some of these results are doubtful; see the notes after them.", "structure": {"cell": {"a": 5.477, "b": 12.416, "c": 12.589}, "sites": [["Sr", "8f", 0, 0.0319, 0.3581], ["Sr", "8f", 0, 0.239, 0.1146], ["Mn", "4a", 0, 0, 0], ["Mn", "8f", 0, 0.1297, 0.8477], ["O", "8e", 0.25, 0.3828, 0.25], ["O", "8f", 0, 0.0363, 0.1461], ["O", "8f", 0, 0.2259, 0.3454], ["O", "16g", 0.2285, 0.1088, 0.9634]], "relaxed_in": "r²SCAN+U (U = 1.7 eV on Mn)", "starting_structure": "a calculated one from the Materials Project"}, "values": {"electron_mass_mₑ": 13, "electron_masses_by_direction_mₑ": {"along c": 8.9, "along a": 9.8, "along b": "over 50"}, "electron_density_of_states_mass_mₑ": 14, "effective_density_of_conduction_states_at_300_K_per_cm3": 1.3e+21, "conduction_bottom_at": "near k = (0.16, 0, 0.5)", "distance_to_the_next_conduction_band_of_its_spin_eV": 0.0, "hole_mass_mₑ": 20, "hole_masses_by_direction_mₑ": {"along a": 9.4, "along c": 28, "along b": "over 50"}, "hole_density_of_states_mass_mₑ": 15, "effective_density_of_valence_states_at_300_K_per_cm3": 1.5e+21, "valence_top_at": "Γ", "distance_to_the_next_valence_band_of_its_spin_eV": 0.0}, "ground_state": {"method": "r²SCAN+U", "program": "dft", "energy_above_hull_meV_per_atom": 4, "magnetic_order": "antiferromagnetic"}, "notes_on_the_results": {"notes": ["Electrons, whose edge lies at a point near k = (0.16, 0, 0.5): 8.92 mₑ along c, 9.76 along a and 80 along b, with a harmonic mean of 13.2. Their density-of-states mass, with all bands and valleys, is 13.9 mₑ. At the edge's own wavevector, the next band of its spin lies 0.10 eV higher. Among the states within 0.1 eV of the edge, that vertical distance falls to zero.", "Holes, whose edge lies at Γ: 9.38 mₑ along a, 28.3 along c and 100 along b, with a harmonic mean of 19.8. Their density-of-states mass, with all bands and valleys, is 15.3 mₑ. At the edge's own wavevector, the next band of its spin lies 0.06 eV lower. Among the states within 0.1 eV of the edge, that vertical distance falls to zero.", "HSE06 puts the conduction bottom at Γ, so the electrons' masses may differ from these.", "The remaining notes are on the crystal's structure and ground state.", "The crystal's relaxation began in space group P222_1 with 68 atoms in the primitive cell, and ended within 0.03 Å of the higher symmetry of space group Cmce.", "In rougher runs, whose k-points may differ, another magnetic order lies only 1.1 meV per Mn above the one that is given, and has a gap in r²SCAN+U that is about 0.5 eV narrower."], "on_the_method": {"known_error": "We have no test on magnets or on bands as narrow as its electrons' and holes', whose masses depend strongly on the functional and the U, and whose real carriers often hop as small polarons."}}, "run_times": {"this_property": ["r²SCAN+U single point with band energies, 6 runs (34 atoms, 120 k-points, spin-polarised): from 39 s (bands at 2 k-points) to 3.8 min (bands at 320 k-points) on 16 vCPUs (AMD EPYC), summing to 12 min.", "BoltzTraP2, band interpolation and Boltzmann transport (34 atoms, 32 bands, 328 irreducible k-points): 8 s on 4 vCPUs (AMD EPYC).", "Together these used 3.3 vCPU-hours."]}}